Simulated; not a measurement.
{"formula": "TlPbIrO4", "space_group": "Imma", "property": "relaxed structure and formation energy", "method": {"name": "r²SCAN", "program": "dft", "known_error": "On oxides and halides in our tests, it missed measured formation enthalpies by 0.07 eV per atom and volumes by 1% on average. Its competing phases and elements may have used any of our builds. Put on one zero, their energies agreed within 0.13 meV per atom in nine of ten, but about one magnetic run in fifty ended in another state."}, "notes": ["A learned potential took the relaxation's first steps, and DFT finished it. No distortion of lower symmetry was looked for, except any that an order of spins or orbitals brings, so the crystal may be unstable against one.", "The hull is built from a list of measured and predicted phases of these elements, in the same method. Most of those were relaxed by a learned potential and then loosely by DFT, which in a few left the potential's cell as it was.", "In our tests the cohesive energies of 22 transition metals missed by 0.4 eV per atom on average, and a compound carries its elements' errors in proportion.", "Without spin–orbit coupling, which lowers free atoms of Tl, Pb, Bi and Po, the cohesive energy is too high.", "A label such as O1 counts that element's sites, in the structure's order.", "The formation energy is relative to hcp Tl, fcc Pb, fcc Ir and O₂ molecules.", "Our list of phases has no other structure of this formula, so none was compared."], "caution": "Some of these results are doubtful; see the notes after them.", "structure": {"cell": {"a": 6.35, "b": 7.53, "c": 9.365}, "sites": [["Tl", "4e", 0, 0.25, 0.644], ["Pb", "4a", 0, 0, 0], ["Ir", "4c", 0.25, 0.25, 0.25], ["O", "8h", 0, 0.0856, 0.2465], ["O", "8i", 0.2357, 0.25, 0.0398]], "relaxed_in": "r²SCAN", "before_relaxation": {"source": "a calculated one from the Alexandria database", "space_group": "Imma", "cell": {"a": 6.449, "b": 7.602, "c": 9.505}, "sites": [["Tl", "4e", 0, 0.25, 0.6419], ["Pb", "4a", 0, 0, 0], ["Ir", "4c", 0.25, 0.25, 0.25], ["O", "8h", 0, 0.0856, 0.2467], ["O", "8i", 0.2351, 0.25, 0.0405]]}}, "values": {"formation_energy_eV_per_atom": -0.934, "energy_above_hull_meV_per_atom": 90, "cohesive_energy_eV_per_atom": 4.28, "band_gap_eV": 0.0, "states_at_fermi_level_per_eV_per_atom": 0.11, "unenhanced_sommerfeld_coefficient_mJ_per_K2_per_mol_of_atoms": 0.26, "density_g_per_cm3": 9.91, "volume_Å3_per_atom": 15.99, "magnetic_order": "none", "formation_energy_with_spin_orbit_eV_per_atom": -0.89, "band_gap_with_spin_orbit_eV": 0.0, "states_at_fermi_level_with_spin_orbit_per_eV_per_atom": null, "dimensions_of_bonding": 3, "is_polar": false, "nearest_neighbours_Å": {"Ir–O": 1.97, "Pb–O": 2.4, "Tl–O": 2.4}, "neighbours": {"Tl": "4 O (2 at 2.40 and 2 at 2.73 Å, the nearest two 89° apart) [TlO₄, with angles of 89, 106 and 136°]", "Pb": "6 O (2 at 2.40 and 4 at 2.43 Å)", "Ir": "6 O (2 at 1.97 and 4 at 2.01 Å) [IrO₆ octahedron, angles 76 to 104°]", "O1": "2 Ir at 2.01 Å (104° apart), 1 Pb at 2.40 Å and 1 Tl at 2.73 Å", "O2": "1 Ir at 1.97 Å, 1 Tl at 2.40 Å and 2 Pb at 2.43 Å"}, "shortest_distances_of_other_pairs_Å": {"Ir–Ir": 3.17, "Pb–Ir": 3.4, "Tl–Tl": 3.74, "Pb–Pb": 3.77, "Tl–Pb": 3.83}, "lowest_mixture_of_other_formulas": [{"formula": "Pb4Ir4O13", "space_group": "F-43m", "share_of_atoms": 0.75, "formation_energy_eV_per_atom": -1.123, "structure_is_from": "OQMD"}, {"formula": "Tl4O3", "space_group": "P2_1/m", "share_of_atoms": 0.25, "formation_energy_eV_per_atom": -0.727, "structure_is_from": "the Materials Project"}], "energy_above_that_mixture_meV_per_atom": 90}, "notes_on_the_results": {"notes": ["The values with spin–orbit coupling rest on a further run, with no atom moved. All the others leave it out. In our tests on four compounds of Pb, formation energies lay 0.12 eV per atom below measured enthalpies on average without the coupling, and 0.03 below with it. Its states at the Fermi level have no value with spin–orbit coupling, since the further runs, on their own k-points, don't agree well enough with the ground state.", "The states at the Fermi level are averaged over about 0.1 eV. Its bands overlap so little that this average may be what gives it most of them, so they and the Sommerfeld coefficient are only rough.", "Through its 4 O, Tl shares corners with 6 Pb and 6 Ir. Through its 6 O, Pb shares edges with 2 Pb and 4 Ir, and corners with 6 Tl. Through its 6 O, Ir shares edges with 4 Pb and 2 Ir, and corners with 6 Tl.", "No lower state came from starting with parallel or opposed spins.", "It has no gap, as the valence and conduction bands overlap, by at least 0.09 eV.", "With spin–orbit coupling it has no gap, as the valence and conduction bands overlap by at least 0.13 eV. Without it there is none, as they overlap by at least 0.09 eV. The two overlaps come from different k-points, so a change in them needn't all be the coupling's.", "Its bands, in r²SCAN, touch or overlap only slightly, and that functional can close a real gap."]}, "run_times": {"relaxation_and_ground_state": ["The learned potential PET-MAD, first guess at the structure, which DFT may not use (14 atoms): 13 s on 4 vCPUs (AMD EPYC).", "r²SCAN single point, 8 runs (14 atoms): from 11 s (75 k-points, light settings) to 26 s (75 k-points, spin-polarised, light settings) on 4 vCPUs (Intel Xeon), summing to 2.5 min.", "r²SCAN single point, 5 runs: from 10 s (14 atoms, 384 k-points) to 32 s (28 atoms, 54 k-points, spin-polarised, light settings) on 16 vCPUs (Intel Xeon), summing to 88 s.", "r²SCAN relaxation (14 atoms, 192 k-points, 4 steps): 11 s on 16 vCPUs (Intel Xeon).", "r²SCAN single point with band energies, 4 runs (14 atoms, 6×6×6 k-mesh): from 11 s (bands at 34 k-points) to 26 s (bands at 548 k-points) on 16 vCPUs (Intel Xeon), summing to 71 s.", "r²SCAN single point with density of states (14 atoms, 75 k-points, 600-point k-mesh for the density of states): 13 s on 16 vCPUs (Intel Xeon).", "r²SCAN+SOC single point with density of states (14 atoms, 75 k-points, 600-point k-mesh for the density of states): 2.7 min on 16 vCPUs (Intel Xeon).", "r²SCAN+SOC single point with band energies (14 atoms, 75 k-points, bands at 9 k-points): 16 s on 16 vCPUs (Intel Xeon).", "Together these used 1.8 vCPU-hours."]}}